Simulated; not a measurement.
{"formula": "CuGaP2Cl4", "space_group": "Ccce", "property": "electric field gradients and quadrupole couplings", "method": {"name": "r²SCAN+rVV10", "program": "dft", "known_error": "In our tests on 74 crystals, 83 quadrupole couplings of various elements lay typically 10% from the measured ones, and within 25% four times in five, though small ones can be far off."}, "notes": ["The gradients are for atoms at rest. Vzz is the tensor's principal value of largest size. A coupling is the size of eQVzz/h, for the isotope's tabulated quadrupole moment Q (Stone, IAEA, INDC(NDS)-0833, 2021). A site's number counts its element's sites in the structure's order.", "The remaining notes are on the crystal's structure and ground state.", "r²SCAN binds monovalent Cu in halides too weakly against divalent Cu and the metal, by 0.3 to 0.5 eV for each Cu atom in our tests against measurement. So it makes the real CuCl, CuBr and CuI unstable, and halides with less Cu too stable.", "r²SCAN+rVV10 puts Cu's and Ag's filled d levels too high, so such a compound's gap is typically 1 to 2 eV too narrow, and can close."], "caution": "Some of these results are doubtful; see the notes after them.", "values": {"sites": {"Cu": {"Vzz_1e21_V_per_m2": 8.04, "asymmetry": 0.15, "Vzz_axis": "at 58° to its shortest bond (to P)", "isotope": "63Cu", "quadrupole_coupling_size_MHz": 42.8, "highest_NQR_line_MHz": 21.5}, "Ga": {"Vzz_1e21_V_per_m2": -4.38, "asymmetry": 0.94, "isotope": "69Ga", "quadrupole_coupling_size_MHz": 18.1, "highest_NQR_line_MHz": 10.3}, "P": {"Vzz_1e21_V_per_m2": 3.29, "asymmetry": 0.98}, "Cl1": {"Vzz_1e21_V_per_m2": 18.3, "asymmetry": 0.06, "isotope": "35Cl", "quadrupole_coupling_size_MHz": 36.1, "highest_NQR_line_MHz": 18.1}, "Cl2": {"Vzz_1e21_V_per_m2": 13.4, "asymmetry": 0.87, "isotope": "35Cl", "quadrupole_coupling_size_MHz": 26.5, "highest_NQR_line_MHz": 14.8}}}, "structure": {"origin_choice": 2, "cell": {"a": 10.989, "b": 11.326, "c": 12.477}, "sites": [["Cu", "8f", 0, 0.0205, 0.25], ["Ga", "8h", 0.25, 0, 0.0672], ["P", "16i", 0.0768, 0.1887, 0.3181], ["Cl", "16i", 0.1358, 0.1136, 0.9729], ["Cl", "16i", 0.1378, 0.1108, 0.677]], "relaxed_in": "r²SCAN+rVV10", "starting_structure": "a measured one from the Crystallography Open Database"}, "ground_state": {"method": "r²SCAN+rVV10", "program": "dft", "energy_above_hull_meV_per_atom": 9, "magnetic_order": "none"}, "notes_on_the_results": {"notes": ["By Löwdin's projections, Cu's d orbitals hold 9.74 electrons, and dxy + dx²−y² − (dxz + dyz)/2 − dz² is +0.02, with z along the axis of Vzz. These counts move charge from anions to cations, so they compare only between sites with like neighbours, and to about 0.03 electron. A positive imbalance makes Vzz more positive, but uneven p orbitals, which aren't counted, often outweigh it.", "Where the asymmetry is near 1, Vzz's sign and axis say little."]}, "run_times": {"this_property": ["r²SCAN+rVV10 single point with electric field gradients (32 atoms, 75 k-points): 22 s on 16 vCPUs (AMD EPYC).", "r²SCAN+rVV10 single point (32 atoms, 75 k-points): 30 s on 16 vCPUs (AMD EPYC).", "Together these used 14 vCPU-minutes."]}}